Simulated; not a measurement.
{"formula": "Y7Pd2Te2", "space_group": "Imm2", "property": "plasma frequency and Fermi velocity", "method": {"name": "r²SCAN", "program": "The DFT code and BoltzTraP2 26.3.1", "known_error": "In our tests on 28 metals, its plasma frequencies missed the measured ones by 13% in the median and were mostly too high, most of all in the magnets Fe and FeSn, at 1.7 and 2.6 times the measured."}, "notes": ["BoltzTraP2 interpolated the bands from 856 irreducible k-points. The sums over the Fermi surface are at 300 K, without spin–orbit coupling. The plasma frequency is Drude's, unscreened. All electrons are taken to have one mean free path λ, which isn't calculated. Correlations that make electrons heavier are left out.", "These are the figures of the magnetic order that is given, and can change much with that order."], "caution": "The crystal's structure or ground state is in some doubt; see the notes after the results.", "structure": {"cell": {"a": 3.961, "b": 15.733, "c": 9.77}, "sites": [["Y", "2a", 0, 0, 0], ["Y", "4d", 0, 0.1267, 0.4147], ["Y", "4d", 0, 0.3148, 0.6203], ["Y", "4d", 0, 0.3573, 0.2663], ["Pd", "4d", 0, 0.2391, 0.9267], ["Te", "2a", 0, 0, 0.663], ["Te", "2b", 0, 0.5, 0.7589]], "relaxed_in": "r²SCAN", "starting_structure": "a calculated one, made by putting other elements into a structure from the Materials Project or the Crystallography Open Database and relaxing it with the learned potential PET-OMat"}, "values": {"plasma_frequency_eV": 1.94, "rms_fermi_velocity_1e5_m_per_s": 2.33, "resistivity_times_mean_free_path_1e-16_ohm_m2": 33.2, "lowest_plasma_frequency_eV": 1.03, "highest_plasma_frequency_eV": 3.0, "resistivity_times_mean_free_path_along_best_axis_1e-16_ohm_m2": 15.0, "resistivity_times_mean_free_path_along_worst_axis_1e-16_ohm_m2": 97.2, "spin_polarisation_of_current_percent": 20}, "ground_state": {"method": "r²SCAN", "program": "dft", "energy_above_hull_meV_per_atom": 0, "magnetic_order": "ferromagnetic", "kind_of_order_is_decided_in_this_method": false}, "notes_on_the_results": {"notes": ["The plasma frequency is 3.00 eV along a, 1.10 along c and 1.03 along b, with a root mean square of 1.94.", "The resistivity times λ is 15.0 × 10⁻¹⁶ Ω m² along a, 76.2 along c and 97.2 along b, with a harmonic mean of 33.2.", "The mean plasma frequency is 1.50 eV for the majority spin and 1.22 eV for the minority spin, which add in squares. In these sums the two spins have 0.41 and 0.32 states per eV and atom, with root-mean-square velocities of 2.41 and 2.22 × 10⁵ m/s. With one relaxation time, the current's spin polarisation is 20%, in favour of the majority spin.", "The remaining notes are on the crystal's structure and ground state.", "The magnetic order is undecided, since the lowest states are too close to rank with confidence. DFT often gives a metal weak moments that the real one lacks, so this one's may not be real."]}, "run_times": {"this_property": ["r²SCAN single point with band energies, 8 runs (11 atoms, 320 k-points, spin-polarised): from 80 s (bands at 48 k-points) to 2.5 min (bands at 320 k-points) on 16 vCPUs (AMD EPYC), summing to 16 min.", "BoltzTraP2, band interpolation and Boltzmann transport, 4 runs (11 atoms, 17 bands): from 6 s (48 irreducible k-points) to 12 s (856 irreducible k-points) on 4 vCPUs (AMD EPYC), summing to 32 s.", "Together these used 4.3 vCPU-hours."]}}